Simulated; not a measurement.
{"property": "capture of carriers at a defect's level", "host": "hexagonal La₂O₃", "formula": "La2O3", "space_group": "P-3m1", "defect": "an interstitial O", "symbol": "O_i", "level": "(0/-1)", "method": "Every value is calculated by DFT, and not measured, in our plane-wave PAW DFT code. Each is under its method's name: the screened hybrid HSE06; DD-r²SCAN, which is r²SCAN with a share of 1/ε∞ = 0.225 of unscreened exact exchange; the middle-range hybrid HISS; or plain r²SCAN, whose gap is too narrow. The cell has 120 sites, on r²SCAN's lattice, with one mean-value k-point and smooth cutoffs centred on 510 eV (HSE06 and HISS) and 540 eV (DD-r²SCAN and r²SCAN). Each charge's start came from a search of many sites, shapes and spins in r²SCAN and HSE06, on an earlier build. HSE06 relaxed those starts. To find two states that a downhill path joins, one charge's structure is then given the other charge and relaxed. Each method relaxed both states at those spins, and followed each along the line through the minima, with closed shells kept unpolarised. Lower electronic states were searched for at both minima's structures, and not at the other points. The points take a looser SCF tolerance than the default, which moved a test's energy by under 0.2 meV. Where the carrier leaves its orbital on the defect, the difference of the two curves is extended as a straight line. Levels have Kumagai and Oba's correction (Phys. Rev. B 89, 195205), and count from that method's own band edges. The ions beyond the cell are added, as a second vibration that a point charge displaces, to the relaxation energies, Huang–Rhys factors, light, barriers and cross-sections. Cross-sections follow Alkauskas, Yan and Van de Walle (Phys. Rev. B 90, 075202), on each method's anharmonic curves. All take HSE06's electron–phonon coupling with the bands within 26 meV of the edge, uncorrected for the cell's charge, and a point charge's Sommerfeld factor at HSE06's harmonic mean mass. That analysis is by our own code. There is no spin–orbit coupling, dispersion term, vibrational entropy or narrowing of the gap by vibrations.", "lab_check": {"result": "This kind missed most of the marks that were set before it was compared with measurements. Only its levels passed. The figures are HSE06's, mostly for Si, Ge and GaN, and no gate oxide or silicon nitride was checked.", "levels": "Passed in HSE06 and DD-r²SCAN, and missed in the other two. 55 of 57 were found, and missed by 0.13 eV on average (10% of the gap), and by up to 0.67. DD-r²SCAN's missed by 0.13, HISS's by 0.18 and r²SCAN's by 0.28. Differences within a host missed by 0.14 eV, which is 90% of their mean size, though those over 0.2 eV had the right sign in 93% of pairs. The only three in oxides (Ga₂O₃ and ZnO) were all about 0.4 eV too shallow (34 to 71% of their depth). HSE06's gaps of GaN and AlN are 8% too narrow, and the other hybrids' 5 to 16% too wide. Oxides' gaps may be further off.", "relaxation_energies": "Missed. 20 were too large by 0.17 eV on average (53% of the measured mean), as an offset and not a factor, and the other hybrids' were larger still. In GaN about 0.07 eV of that comes from how the measured ones are defined. Changes within a host were good to 28%, and those over 0.1 eV had the right sign in 96% of pairs. Ten phonon energies were 37% too low, largely as they leave out the ions beyond the cell.", "light": "Missed. All 16 energies were too low, by 0.45 eV on average (17%; DD-r²SCAN's missed by 12% and HISS's by 11%) and by up to 1.3 in ZnO, though changes over 0.2 eV within a host all had the right sign. Ten widths in GaN were within 11% on average, but their order was unreliable.", "cross_sections": "Missed badly. 30 of 44 got a value. The 16 that release under three times their relaxation energy were off by a median factor of 10, and by up to 10⁵. The other 14 were off by a median factor of about 6,000, and by up to 10¹⁰ or more, nearly all too low, as were all 7 at attractive centres.", "barriers": "Missed. The cross-sections' own had a value for only 11, which missed by 0.02 eV on average, or as much as their size. Of the 16 classical barriers on the curves, 8 were under 0.1 eV, and the rest were 0.12 to 2.3 eV. So a high barrier or a small cross-section here doesn't show that the real capture is slow."}, "known_error": "A random sample, of 69 levels of 25 defects, was repeated in HSE06 in a cell about twice as large, at one k-point. In gaps over 2 eV the levels moved by 0.3% of the gap on average, the relaxation energies by 1.5% of their mean and the barriers by 5% of theirs. In narrower gaps those were 1.3%, 7% and 27%, the last mostly in a few cases. Cross-sections typically moved under twofold, but at worst by over 10⁵ (in Ge). By the later, fuller set of those repeats, about one in nine distances between the minima, and one in seven Huang–Rhys factors, moved by 10% or more. Searching 26 crossings in all coordinates changed their barriers by about 20% of their mean, and lowered 5 by over 0.1 eV. In a small cell, VASP's HSE06 repeated 172 sums of the two relaxation energies to 0.3% of their mean in the wider gaps, and to 0.5% in the narrower. In one more it ended in another electronic state, and was 55% higher. A barrier that rests on an extended curve is rough. Searching 61 defects again, with three times the random moves, found a lower state at 7 of their 183 stable charges (4%).", "definitions": "Q is the mass-weighted distance along the straight line from the higher charge's minimum (x = 0) to the lower's (x = 1). A charge's relaxation energy is its energy at the other's structure above its own minimum. Its phonon energy is from the cell's curvature along Q about that minimum, and its Huang–Rhys factor counts the phonons in its relaxation. A barrier on the curves is the least classical energy at which the two states meet, with the carrier at its band's edge. Tunnelling or a crossing off the line can make a real activation energy far lower, and a repulsive centre's field adds to it. Marcus's is (released − λ)²/4λ, for the mean relaxation energy λ, where the two are within twofold. A capture is inverted if it releases more than the final charge's relaxation energy. Light's energies are vertical ones, between the level and that band's edge. They're given where they lie in the gap and both charges keep the carrier on the defect, and don't show that it glows. A width is at half height, for a Gaussian. It takes one vibration along the line for all those in the cell, and so is narrower than they would give wherever soft and stiff ones both take part. A cross-section is for direct capture by many phonons alone, into one final structure, and is the coefficient over √(3kT/m), with the density-of-states mass. It leaves out capture through excited or hydrogen-like states, other vibrations, Auger capture and light, so a real one can be far larger. The carrier is taken to be in its band, though many oxides trap holes by themselves. A host's atom between the sites, with an empty site beside it, has sometimes just swung aside by about 1 Å, with its bonds whole. A small v is a vacancy.", "notes_with_values_in_HSE06_unless_they_name_another_method": ["In this host HSE06 traps a hole with no defect, about 0.29 eV from its band's edge. So a defect binds one only by as much as its level is deeper than that.", "Some of these results are doubtful; see the notes after them."], "band_gap_eV": {"HSE06": 5.24, "DD-r²SCAN": 6.03, "HISS": 5.89, "r²SCAN": 4.23}, "level_above_valence_band_eV": {"HSE06": 2.2, "DD-r²SCAN": 2.41, "HISS": 2.64, "r²SCAN": 1.24}, "distance_between_the_minima_u½Å": {"HSE06": 6.29, "DD-r²SCAN": 6.07, "HISS": 6.15, "r²SCAN": 6.12}, "longest_move_of_an_atom_Å": {"HSE06": 0.93, "DD-r²SCAN": 0.93, "HISS": 0.96, "r²SCAN": 0.9}, "part_of_each_relaxation_energy_from_ions_beyond_the_cell_eV": 0.31, "states": [{"charge": 0, "net_spin_μB": 0, "structure_in_HSE06": "One O lies between the sites, with 1 O at 1.45 Å and 4 La at 2.40 to 3.16 Å.", "relaxation_is_a_rough_one_from_an_extended_curve_in": "r²SCAN", "relaxation_energy_eV": {"HSE06": 2.82, "DD-r²SCAN": 2.95, "HISS": 3.43, "r²SCAN": 1.97}, "phonon_energy_meV": {"HSE06": 59, "DD-r²SCAN": 62, "HISS": 66, "r²SCAN": 55}, "Huang_Rhys_factor": {"HSE06": 48.0, "DD-r²SCAN": 48.0, "HISS": 52.0, "r²SCAN": 35.0}}, {"charge": -1, "net_spin_μB": 1, "structure_in_HSE06": "One O lies between the sites, with 6 O at 2.45 to 2.63 Å and 6 La at 2.65 to 2.69 Å. Only an atom's twelve nearest neighbours are counted, and others may be as near as the last.", "relaxation_is_a_rough_one_from_an_extended_curve_in": "HSE06, DD-r²SCAN, HISS and r²SCAN", "relaxation_energy_eV": {"HSE06": 4.21, "DD-r²SCAN": 4.47, "HISS": 4.79, "r²SCAN": 3.85}, "phonon_energy_meV": {"HSE06": 17, "DD-r²SCAN": 20, "HISS": 21, "r²SCAN": 18}, "Huang_Rhys_factor": {"HSE06": 230.0, "DD-r²SCAN": 210.0, "HISS": 220.0, "r²SCAN": 200.0}}], "electron_capture": {"reaction": "O_i(0) + e⁻ → O_i(-1)", "centre": "neutral", "energy_released_eV": {"HSE06": 3.04, "DD-r²SCAN": 3.62, "HISS": 3.25, "r²SCAN": 2.98}, "barrier_rests_on_an_extended_curve_in": "HSE06, DD-r²SCAN, HISS and r²SCAN", "barrier_on_the_curves_eV": {"DD-r²SCAN": 0.05, "r²SCAN": 0.06}, "Marcus's_barrier_eV": {"HSE06": 0.02, "DD-r²SCAN": 0.0, "HISS": 0.04, "r²SCAN": 0.0}, "no_cross_section": "No usable electron–phonon coupling was obtained."}, "hole_capture": {"reaction": "O_i(-1) + h⁺ → O_i(0)", "centre": "attractive", "energy_released_eV": {"HSE06": 2.2, "DD-r²SCAN": 2.41, "HISS": 2.64, "r²SCAN": 1.24}, "Marcus's_barrier_eV": {"HSE06": 0.12, "DD-r²SCAN": 0.11, "HISS": 0.13, "r²SCAN": 0.24}, "no_cross_section": "No usable electron–phonon coupling was obtained."}, "agreement_between_methods": {"the_level_lies": {"in the gap's lower half": "HSE06, DD-r²SCAN, HISS and r²SCAN"}, "the_lower_barrier_on_the_curves_is": {"neither, within 0.05 eV or both too high": "HSE06 and HISS", "the electron's": "DD-r²SCAN and r²SCAN"}, "the_electron's_capture_is": {"not inverted": "HSE06, DD-r²SCAN, HISS and r²SCAN"}, "the_hole's_capture_is": {"not inverted": "HSE06, DD-r²SCAN, HISS and r²SCAN"}, "range_of_λ_among_the_hybrids_as_percent_of_its_mean": 16}, "atoms_in_HSE06": {"orbital_that_takes_the_carrier": "By Löwdin's projections at x = 0.5 and one k-point, which can make like atoms differ, it has 49% on O1 (mostly p) and 32% on O2 (mostly p), and 3% on the half of the atoms that is furthest from the defect.", "bonds_and_near_distances_that_change_most_Å_from_0_to_-1": ["O2–O1 1.445 → 2.449", "La6–O1 3.421 → 2.667", "La5–O1 3.414 → 2.670", "La4–O1 3.160 → 2.690", "La1–O9 2.547 → 2.854", "La2–O10 2.557 → 2.857"], "columns": "atom | place at x = 0, in Å from the defect's middle | move to x = 1, in Å | moments at x = 0 and 1, in μB | Bader charges likewise", "nearest_atoms": ["O1 | 0.00 0.00 0.00 | 0.68 -0.39 0.51 | 0.00 0.71 | -0.69 -0.90", "O2 | -1.20 0.69 -0.41 | -0.11 0.06 0.06 | 0.00 0.11 | -0.82 -1.34", "La1 | -1.33 -1.70 -1.05 | 0.11 0.17 0.10 | 0.00 0.00 | 2.14 2.14", "La2 | 0.80 2.01 -1.05 | -0.09 -0.19 0.10 | 0.00 0.00 | 2.14 2.14", "La3 | -1.20 0.70 2.10 | -0.01 0.00 -0.04 | 0.00 0.01 | 2.15 2.14", "O3 | 0.71 2.03 1.49 | -0.03 0.00 0.01 | 0.00 0.01 | -1.39 -1.39", "O4 | -1.39 -1.64 1.51 | -0.02 0.02 0.00 | 0.00 0.01 | -1.39 -1.39", "O5 | 0.69 -2.73 -0.39 | 0.00 -0.09 -0.08 | 0.00 0.01 | -1.39 -1.39", "O6 | 2.71 0.80 -0.39 | 0.08 0.03 -0.08 | 0.00 0.01 | -1.39 -1.39", "O7 | 0.77 -0.44 -2.76 | -0.08 0.04 0.18 | 0.00 0.00 | -1.46 -1.47", "La4 | 2.59 -1.49 -1.02 | 0.00 -0.01 -0.01 | 0.00 0.01 | 2.15 2.15", "O8 | 2.62 -1.50 1.40 | 0.06 -0.05 -0.02 | 0.00 0.10 | -1.40 -1.34", "La5 | 0.66 -2.66 2.04 | 0.00 0.04 -0.05 | 0.00 0.00 | 2.14 2.14", "La6 | 2.63 0.78 2.04 | -0.04 -0.04 -0.06 | 0.00 0.00 | 2.14 2.14", "La7 | -3.30 1.89 -1.07 | 0.04 -0.01 0.04 | 0.00 0.01 | 2.14 2.13", "O9 | -1.30 -3.80 -2.48 | -0.02 -0.07 -0.10 | 0.00 0.00 | -1.47 -1.47", "O10 | 2.62 3.05 -2.51 | 0.05 0.03 -0.09 | 0.00 0.00 | -1.47 -1.47"]}, "curves_in_HSE06": {"columns": "x | Q in u½Å | the cell's energy in eV above its own minimum, of O_i(0) | of O_i(-1). Brackets mark a point that the curve leaves out, as one charge's electrons are changing their state there or before it, and a dash one that wasn't obtained.", "points": ["-0.32 | -1.99 | 2.664 | (5.771)", "-0.25 | -1.58 | 1.451 | (4.562)", "-0.18 | -1.12 | 0.637 | (3.751)", "-0.12 | -0.73 | 0.236 | (3.354)", "0.00 | 0.00 | 0.000 | (3.121)", "0.12 | 0.79 | 0.183 | 2.563", "0.25 | 1.57 | 0.598 | 1.530", "0.38 | 2.36 | 1.098 | 0.852", "0.50 | 3.14 | 1.583 | 0.442", "0.62 | 3.93 | 1.982 | 0.207", "0.75 | 4.72 | 2.264 | 0.080", "0.88 | 5.50 | 2.417 | 0.019", "1.00 | 6.29 | 2.509 | 0.000", "1.32 | 8.31 | (2.745) | 0.164", "1.58 | 9.93 | – | 0.739", "1.74 | 10.91 | – | 1.457", "1.90 | 11.95 | – | 2.650"]}, "host_crystal": {"primitive_cell_Å": ["3.9352 0.0000 0.0000", "-1.9676 3.4080 0.0000", "0.0000 0.0000 6.1270"], "supercell_matrix": [[2, 4, 0], [2, -2, 0], [-1, -2, -2]], "nearest_image_Å": 13.6, "means_over_directions_in_r²SCAN": {"optical_permittivity": 4.45, "static_permittivity": 26.2, "mean_longitudinal_optical_phonon_meV": 64}, "masses_of_one_band_and_valley_in_HSE06": {"electron": {"density_of_states": 1.0, "harmonic_mean": 1.0}, "hole": {"density_of_states": 2.3, "harmonic_mean": 1.9}}}, "notes_on_the_results": {"notes_with_values_in_HSE06_unless_they_name_another_method": ["This O_i(0) lies 0.77 eV above the lowest that was found at that charge, and so is metastable. The level between the two charges' lowest states is at 2.96 eV from the valence band's edge.", "At the other charge's structure O_i(0) has a lower electronic state than the one whose values are given: by 0.63 eV in HSE06 (net spin 2 μB), 0.86 eV in DD-r²SCAN (net spin 2 μB) and 0.85 eV in HISS (net spin 2 μB).", "O_i(-1) is never the lowest charge (a negative U), by at least 0.69 eV: 0 and -2 are equal at 2.27 eV from the valence band's edge.", "In HSE06, DD-r²SCAN, HISS and r²SCAN an atom moves by over 0.6 Å, so one straight vibration describes the change only roughly."]}, "run_times": ["HSE06 relaxation and search for lower electronic states in our DFT code, 4 runs (121 atoms): 24 to 41 s each on one H100.", "HSE06 in our DFT code: both charges' relaxations, the points of both curves, and the searches for lower electronic states (121 atoms): 242 s on one H100.", "HSE06 relaxation of the perfect supercell, and band edges in the primitive cell, in our DFT code (120 atoms): 19 s on one H200.", "DD-r²SCAN in our DFT code: both charges' relaxations, the points of both curves, and the searches for lower electronic states (121 atoms): 336 s on one H100.", "DD-r²SCAN relaxation of the perfect supercell, and band edges in the primitive cell, in our DFT code (120 atoms): 19 s on one H200.", "HISS in our DFT code: both charges' relaxations, the points of both curves, and the searches for lower electronic states (121 atoms): 284 s on one H100.", "HISS relaxation of the perfect supercell, and band edges in the primitive cell, in our DFT code (120 atoms): 31 s on one H200.", "r²SCAN in our DFT code: both charges' relaxations, the points of both curves, and the searches for lower electronic states (121 atoms): 1,366 s on 32 vCPUs (AMD EPYC 9755).", "r²SCAN relaxation of the perfect supercell, and band edges in the primitive cell, in our DFT code (120 atoms): 18 s on 32 vCPUs (AMD EPYC)."]}